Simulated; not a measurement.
{"formula": "FeScIn2O6", "space_group": "R3", "property": "lattice thermal conductivity", "of": {"temperature_K": 600}, "method": {"name": "the phonons' Boltzmann equation with three-phonon, four-phonon and isotope scattering but none by spins, and wave-like tunnelling between branches, on forces from r²SCAN+U", "program": "The DFT code, phono3py 4.13 and FourPhonon 1.3, with our own scripts for the force constants", "known_error": "In our test of r²SCAN near 300 K on 7 crystals with such strongly damped phonons, it was typically a factor of 1.4 from the measured value, and mostly too low. None of those was a metal or a magnet, or held hydrogen."}, "notes": ["The crystal is taken as perfectly ordered, and any mixing of its elements on one kind of site, as in a solid solution, would usually lower the conductivity, and greatly if their masses differ widely.", "The conductivity is a mean over directions, for the perfect lattice as it is at 0 K, whether or not that survives to this temperature.", "The force constants were fitted to the forces in 70 randomly displaced supercells, with Born charges found by perturbation theory with PBEsol+U, on the crystal as relaxed in that, with a U of 3.5 eV on Fe.", "The strongest bonds set the cubic forces' share, which says little of a loosely held atom.", "The carriers' medians are weighted by the heat that each mode carries, and that of the free path needn't be the product of the other two. These medians follow whichever modes still carry the heat, so more scattering can raise them.", "Branches are counted from the lowest at each wavevector.", "The phonons' mesh has 1,089 wavevectors, and a listed mode's share of the heat is that of all its equivalent wavevectors together. The modes nearest Γ also stand for the longer waves that the mesh misses, so their shares, and those of the lowest frequencies, depend on the mesh.", "Tunnelling between branches is in the conductivity, and is left out of the shares of the heat and of the medians.", "An element's sites are numbered in the order in which the structure lists them.", "The heat capacity and the diffusivity too are the vibrations' alone.", "Wavevectors q are in the reciprocal axes of the conventional cell.", "The remaining notes are on the crystal's structure and ground state.", "In our tests on oxides, the gap in r²SCAN with a U missed measured ones by 0.5 eV on average, and was about as often too wide as too narrow.", "r²SCAN+U can choose the wrong magnetic order, or give one to a crystal that really has none."], "caution": "Some of these results are doubtful; see the notes after them.", "structure": {"cell": {"a": 5.354, "c": 14.276}, "sites": [["Fe", "3a", 0, 0, 0], ["Sc", "3a", 0, 0, 0.4984], ["In", "3a", 0, 0, 0.2136], ["In", "3a", 0, 0, 0.7123], ["O", "9b", 0.0159, 0.3768, 0.2695], ["O", "9b", 0.0183, 0.7146, 0.1005]], "relaxed_in": "r²SCAN+U (U = 2.5 eV on Fe)", "starting_structure": "a calculated one from the Alexandria database"}, "values": {"conductivity_W_per_m_K": 5.3, "conductivity_by_axis_W_per_m_K": {"a": 5.3, "b": 5.3, "c": 5.2}, "isotopically_pure_conductivity_W_per_m_K": 5.3, "conductivity_in_100_nm_grains_W_per_m_K": 3.7, "conductivity_by_axis_within_one_100_nm_grain_W_per_m_K": {"a": 3.7, "b": 3.7, "c": 3.6}, "frequency_below_which_heat_is_carried_in_100_nm_grains_cm-1": {"50%": 84, "90%": 224}, "percent_of_heat_by_the_lowest_three_branches_in_100_nm_grains": 78, "lattice_thermal_diffusivity_mm2_per_s": 1.6, "isochoric_heat_capacity_MJ_per_m3_K": 3.28, "heat_carriers": {"median_free_path_nm": 37, "median_speed_km_per_s": 3.4, "median_lifetime_ps": 8.7, "percent_of_heat_capacity_that_carries_half_the_heat": 0.46}, "frequency_below_which_heat_is_carried_cm-1": {"50%": 68, "90%": 164}, "percent_of_heat_by_frequency_cm-1": {"0 to 25": 7, "25 to 50": 31, "50 to 75": 18, "75 to 100": 20, "100 to 125": 10, "125 to 150": 3, "150 to 175": 2, "175 to 200": 0, "200 to 225": 3, "225 to 250": 2, "over 250": 5}, "percent_of_heat_by_branch": {"1": 20, "2": 35, "3": 30, "4": 2, "5": 1, "6": 2, "7 to 30": 10}, "modes_that_carry_the_most_heat": [{"branch": 3, "at": "q = (1/11, 0, 0)", "equivalent_wavevectors": 6, "frequency_cm-1": 47, "speed_km_per_s": 7.1, "lifetime_ps": 28, "percent_of_heat": 9.1}, {"branch": 2, "at": "q = (1/11, 0, 0)", "equivalent_wavevectors": 6, "frequency_cm-1": 24, "speed_km_per_s": 3.7, "lifetime_ps": 48, "percent_of_heat": 4.2}, {"branch": 2, "at": "q = (1/11, 0, 1/3)", "equivalent_wavevectors": 6, "frequency_cm-1": 37, "speed_km_per_s": 3.5, "lifetime_ps": 51, "percent_of_heat": 4.2}, {"branch": 3, "at": "q = (0, 0, 1/3)", "equivalent_wavevectors": 2, "frequency_cm-1": 50, "speed_km_per_s": 6.2, "lifetime_ps": 34, "percent_of_heat": 4.0}, {"branch": 3, "at": "q = (1/11, 0, 1/3)", "equivalent_wavevectors": 6, "frequency_cm-1": 68, "speed_km_per_s": 6.4, "lifetime_ps": 9.8, "percent_of_heat": 2.7}, {"branch": 1, "at": "q = (0, 1/11, 1/3)", "equivalent_wavevectors": 6, "frequency_cm-1": 36, "speed_km_per_s": 3.4, "lifetime_ps": 33, "percent_of_heat": 2.6}, {"branch": 1, "at": "q = (1/11, 0, 0)", "equivalent_wavevectors": 6, "frequency_cm-1": 22, "speed_km_per_s": 3.5, "lifetime_ps": 31, "percent_of_heat": 2.4}, {"branch": 2, "at": "q = (0, 1/11, 1/3)", "equivalent_wavevectors": 6, "frequency_cm-1": 38, "speed_km_per_s": 3.7, "lifetime_ps": 25, "percent_of_heat": 2.2}], "heat_capacity_weighted_anharmonic_linewidth_percent_of_frequency": 4.2, "cubic_forces_at_classical_thermal_displacements_percent_of_harmonic": 22, "four_phonon_percent_of_heat_carrying_phonons_scattering": 8, "tunnelling_percent_of_conductivity": 11}, "ground_state": {"method": "r²SCAN+U", "program": "dft", "energy_above_hull_meV_per_atom": 55, "magnetic_order": "antiferromagnetic"}, "notes_on_the_results": {"notes": ["The forces are those of the antiferromagnetic state that was calculated, at 0 K. Its spins then have less symmetry than the crystal, so the fit averages the force constants over their domains, and misses the harmonic forces by 0.5%. Heat that the spins carry is left out, and so is their scattering of phonons. That scattering would lower the lattice's part, above all where the spins are disordered. In our test at 300 K, MnF₂, MnO and MnTe, and NiO and Fe₂O₃ with a U, came out at 0.7 to 1.4 times their measured conductivities, but Cr₂O₃ at 3.4 times.", "The conductivity would be 8% higher without four-phonon scattering, and unchanged in the relaxation-time approximation.", "Our own correction for the longest sound waves, which phono3py's mesh samples poorly, gives 13% of the conductivity.", "The grains' walls are taken to scatter every phonon. The conductivity in grains includes 0.59 W/(m K) of tunnelling, which was calculated again with the walls' scattering added to the modes' widths. The values by axis within one grain include tunnelling.", "Tunnelling isn't calculated again for the mean values without four-phonon scattering and with one isotope of each element, but is held at 0.59 W/(m K).", "By the fitted force constants, the lowest optical mode at Γ is 143 cm⁻¹, moving the atoms mostly along c, with 81% of its kinetic energy on In (44% on In2 and 37% on In1) and 11% on Fe; and the lowest mode of the waves that double the cell, at q = (0, 1/2, 1), is 100 cm⁻¹, with 70% of its kinetic energy on In (36% on In2 and 34% on In1) and 13% on O. A mode can be low because its atoms are heavy, so these shares needn't show which atom is held most loosely.", "At 600 K its phonons are strongly damped. Heat then also shifts their frequencies, which is left out, and can change the value by a third or more.", "A separate calculation of its harmonic spectrum, by frozen waves, found no imaginary mode at its own wavevectors."]}, "run_times": {"this_property": ["Drawing of randomly displaced supercells: 2 s on 4 vCPUs (AMD EPYC).", "r²SCAN+U single point, 74 runs (spin-polarised): from 15 s (60 atoms, 6 k-points) to 63 s (100 atoms, 6 k-points) on 16 vCPUs (AMD EPYC), summing to 35 min.", "PBEsol+U single point (20 atoms, 48 k-points, spin-polarised): 24 s on 4 vCPUs (AMD EPYC).", "PBEsol+U single point (20 atoms, 168 k-points, spin-polarised): 27 s on 16 vCPUs (AMD EPYC).", "PBEsol+U relaxation (20 atoms, 48 k-points, spin-polarised, 5 steps): 17 s on 16 vCPUs (AMD EPYC).", "PBEsol+U single point with band energies, 3 runs (20 atoms, 168 k-points, spin-polarised): from 25 s (bands at 15 k-points) to 42 s (bands at 133 k-points) on 16 vCPUs (AMD EPYC), summing to 96 s.", "PBEsol+U DFPT permittivity and Born charges with their ground state (20 atoms, 75 k-points, further k-points of its own for the field's response, spin-polarised): 83 s on 16 vCPUs (AMD EPYC).", "phono3py and FourPhonon, phonon Boltzmann transport with three-phonon scattering and randomly sampled four-phonon processes, after a fit of force constants to given forces (10 atoms, 1,089 three-phonon q-points): 7.9 min on 16 vCPUs (AMD EPYC).", "Together these used 12 vCPU-hours."]}}